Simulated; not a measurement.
{"formula": "K2AgSbS4", "space_group": "Pnn2", "property": "point defect", "of": {"defect": "Sm on Ag's site", "site_is_one_of": [["Ag", "2a", 0, 0, 0.5125], ["Ag", "2b", 0, 0.5, 0.7968]]}, "method": {"name": "HSE06 supercell at one k-point, with the atoms held where r²SCAN+rVV10 left them after a search in PBEsol, and corrected for its size, with the 4f electrons of Sm held in the core, as many as Sm³⁺ has", "program": "VASP 6.6.1, with our DFT code for the band gap and the permittivities, and pydefect 0.10.1 for the correction", "known_error": "This sort of defect wasn't checked systematically, but donors' levels deeper than 0.1 eV were 0.3 eV from measured ones on average, and anion vacancies' 0.5 eV; any level at which the 4f shell of Sm gains or loses an electron is missing, and so is any charge that needs one."}, "notes": ["Charges from +2 to −2 were calculated, in a supercell of 64 atoms whose images lie 12.9 Å apart. There, at one mean-value k-point, away from Γ, VASP relaxed 21 defect structures with PBEsol, and then, with r²SCAN+rVV10, the best at each charge that the defect held. A relaxation stops, often at its first step in the second functional, once it is predicted to gain under 4 meV more in the first or 8 meV in the second, and that gain is counted. One that runs out of steps may have up to 50 meV left. The size correction (after Kumagai and Oba) uses a static permittivity of 8.4 to 8.9 by axis.", "Only the nearest neighbours are listed, so longer bonds may be left out.", "The remaining notes are on the crystal's structure and ground state.", "r²SCAN+rVV10 puts Cu's and Ag's filled d levels too high, so such a compound's gap is typically 0.6 to 1.1 eV too narrow, and can close."], "caution": "Some of these results are doubtful; see the notes after them.", "values": {"host_band_gap_eV": 2.2, "stable_charges": null, "transition_levels": [{"charges": "+2/0", "above_valence_band_eV": 0.96, "below_conduction_band_eV": 1.24}, {"charges": "0/-2", "above_valence_band_eV": null, "below_conduction_band_eV": null}]}, "structure": {"cell": {"a": 10.212, "b": 10.494, "c": 7.852}, "sites": [["K", "2a", 0, 0, 0], ["K", "2b", 0, 0.5, 0.3376], ["K", "4c", 0.2548, 0.2291, 0.4994], ["Ag", "2a", 0, 0, 0.5125], ["Ag", "2b", 0, 0.5, 0.7968], ["Sb", "4c", 0.2281, 0.7742, 0.5001], ["S", "4c", 0.0449, 0.7974, 0.3196], ["S", "4c", 0.075, 0.2783, 0.8438], ["S", "4c", 0.2145, 0.9486, 0.6881], ["S", "4c", 0.2182, 0.577, 0.64]], "relaxed_in": "r²SCAN+rVV10", "starting_structure": "a measured one from the Crystallography Open Database"}, "ground_state": {"method": "r²SCAN+rVV10", "program": "our DFT code", "energy_above_hull_meV_per_atom": 2, "magnetic_order": "none"}, "notes_on_the_results": {"notes": ["VASP then ran HSE06 on five of the defect's structures and on the perfect cell, with the atoms held. Those are the states that were stable in r²SCAN or might become so, and the hybrid hasn't tested any other charge. The valence-band top is the perfect cell's highest level, moved by r²SCAN's step from its k-point to the true top, and the gap of 2.2 eV is HSE06's by our DFT code. These values leave out spin–orbit coupling, which hardly changes the ground state's gap.", "The study in r²SCAN has these doubts. At a charge of −1, but for the move of the conduction-band bottom to HSE06's, electrons are bound hardly more deeply than in the perfect crystal, if at all, and may lie on the host. So that charge isn't counted. Whether a charge more negative than 0 is stable isn't known, since that turns on an energy that this method can't give. The hybrid ran only on its structures, so a level beside a charge of −1 isn't settled here either.", "As the Fermi level rises through the gap, the defect's charge seems to go from +2 to 0, then −2. (+2/0) lies 0.96 eV above the valence-band top and 1.24 eV below the conduction-band bottom. It takes more than one electron at once, but there the charge +1 lies 0.05 eV higher, so near that a negative U isn't shown. (0/−2) isn't settled, and came out 1.72 eV above the valence-band top and 0.48 eV below the conduction-band bottom. It takes more than one electron at once (negative U), and there the charge −1 lies 0.10 eV higher.", "Counting from the valence-band top, the study from r²SCAN+rVV10's energies, in the same gap, has (+2/+1) at 0.80 eV; (+1/0) at 0.86 eV; (0/−1) at 1.55 eV; (−1/−2) at 1.55 eV. Not all of that study's levels are settled.", "At a charge of +2, it has 6 S at 2.69 to 3.26 Å, where Ag had 4 S at 2.65 Å, and lies 0.6 Å off the site. At a charge of 0, it has 4 S at 2.49 to 2.83 Å, where Ag had 4 S at 2.65 Å, and lies 0.5 Å off the site. At a charge of −2, it has 5 S at 2.64 to 2.95 Å and 1 Sb at 3.17 Å, where Ag had 4 S at 2.65 Å and 1 Sb at 3.32 Å, and lies 0.5 Å off the site, and 2 S atoms have moved 1.1 Å off their sites.", "At a charge of −2 at least one starting structure didn't settle, or rearranged the whole cell, and is left out. It didn't settle on every site, so a lower one may have been missed. The 4f electrons of Sm are held in the core, so any band edge, level or trapping that they would bring is left out."]}, "run_times": {"this_property": ["Our DFT code, r²SCAN single point (32 atoms, 3×3×3 k-mesh): 34 s on 4 vCPUs (AMD EPYC).", "Our DFT code, r²SCAN single point (32 atoms, 54 k-points): 22 s on 16 vCPUs (AMD EPYC).", "Our DFT code, r²SCAN single point with band energies, 3 runs (32 atoms): from 17 s (36 k-points, bands at 4 k-points) to 43 s (3×3×3 k-mesh, bands at 47 k-points) on 16 vCPUs, summing to 85 s.", "Our DFT code, HSE06 single point with band energies (32 atoms, 12 k-points, bands at 2 k-points): 3.9 min on 32 vCPUs (Intel Xeon).", "Our DFT code, r²SCAN DFPT Γ-point phonons, permittivity and Born charges with their ground state (32 atoms, 24 k-points, further k-points of its own for the field's response): 3.7 min on 16 vCPUs (AMD EPYC).", "pydefect, finite-size charge corrections, 23 runs: 2 s each on 4 vCPUs, summing to 46 s.", "Its runs, timed or not, include those on the perfect crystal, and the semilocal search for the defect's structures."]}}